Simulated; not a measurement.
{"formula": "Li2Ag2Al", "space_group": "C2/m", "property": "relaxed structure and formation energy", "method": {"name": "r²SCAN", "program": "dft", "known_error": "On alloys and other crystals with few anions or none in our tests, it missed measured formation enthalpies by 0.05 eV per atom and volumes by 1.5% on average. Its competing phases and elements may have used any of our builds. Put on one zero, their energies agreed within 0.13 meV per atom in nine of ten, but about one magnetic run in fifty ended in another state."}, "notes": ["A learned potential took the relaxation's first steps, and DFT finished it. No distortion of lower symmetry was looked for, except any that an order of spins or orbitals brings, so the crystal may be unstable against one.", "The hull is built from a list of measured and predicted phases of these elements, in the same method. Most of those were relaxed by a learned potential and then loosely by DFT, which in a few left the potential's cell as it was.", "In our tests the cohesive energies of 22 transition metals missed by 0.4 eV per atom on average, and a compound carries its elements' errors in proportion.", "The states at the Fermi level are averaged over about 0.1 eV.", "The formation energy is relative to bcc Li, fcc Ag and fcc Al."], "values": {"formation_energy_eV_per_atom": -0.205, "energy_above_hull_meV_per_atom": 10, "cohesive_energy_eV_per_atom": 2.7, "band_gap_eV": 0.0, "states_at_fermi_level_per_eV_per_atom": 0.33, "unenhanced_sommerfeld_coefficient_mJ_per_K2_per_mol_of_atoms": 0.78, "density_g_per_cm3": 5.43, "volume_Å3_per_atom": 15.68, "magnetic_order": "none", "dimensions_of_bonding": 3, "is_polar": false, "nearest_neighbours_Å": {"Ag–Al": 2.7, "Li–Ag": 2.71}, "neighbours": {"Li": "7 Ag (4 at 2.71 to 2.72 and 3 at 3.18 to 3.21 Å), 3 Li (2 at 2.73 and 1 at 2.74 Å) and 4 Al (1 at 2.82, 1 at 3.12 and 2 at 3.14 Å)", "Ag": "3 Al at 2.70 Å, 7 Li (4 at 2.71 to 2.72 and 3 at 3.18 to 3.21 Å) and 4 Ag (1 at 2.88, 1 at 3.08 and 2 at 3.11 Å)", "Al": "6 Ag at 2.70 Å and 8 Li (2 at 2.82, 2 at 3.12 and 4 at 3.14 Å)"}, "lowest_mixture_of_other_formulas": [{"formula": "Li2Ag3Al", "space_group": "P-3m1", "share_of_atoms": 0.6, "formation_energy_eV_per_atom": -0.207, "structure_is_by_analogy": true}, {"formula": "Li2AgAl", "space_group": "F-43m", "share_of_atoms": 0.4, "formation_energy_eV_per_atom": -0.227, "structure_is_from": "the Materials Project"}], "energy_above_that_mixture_meV_per_atom": 10}, "structure": {"cell": {"a": 7.624, "b": 4.427, "c": 5.278, "beta": 118.34}, "sites": [["Li", "4i", 0.2027, 0, 0.6073], ["Ag", "4i", 0.3968, 0, 0.1903], ["Al", "2a", 0, 0, 0]], "relaxed_in": "r²SCAN", "before_relaxation": {"source": "a calculated one from the Alexandria database", "space_group": "C2/m", "cell": {"a": 7.746, "b": 4.412, "c": 5.42, "beta": 120.05}, "sites": [["Li", "4i", 0.2002, 0, 0.6054], ["Ag", "4i", 0.3993, 0, 0.1931], ["Al", "2a", 0, 0, 0]]}}, "notes_on_the_results": {"notes": ["The crystal's structure is within 0.1 Å of space group R-3m.", "No other structure of this formula was found to lie lower.", "No lower state came from starting with parallel or opposed spins."]}, "run_times": {"relaxation_and_ground_state": ["The learned potential PET-MAD, first guess at the structure, which DFT may not use (5 atoms): 12 s on 4 vCPUs (AMD EPYC).", "r²SCAN single point, 8 runs (5 atoms): from 5 s (400 k-points, light settings) to 13 s (384 k-points, spin-polarised, light settings) on 4 vCPUs (Intel Xeon), summing to 70 s.", "r²SCAN single point, 5 runs (10 atoms, spin-polarised, light settings): from 6 s (192 k-points) to 12 s (200 k-points) on 16 vCPUs (Intel Xeon), summing to 40 s.", "r²SCAN relaxation, 2 runs (5 atoms): 9 s (480 k-points, 9 steps) and 12 s (1,089 k-points, 7 steps) on 16 vCPUs (Intel Xeon).", "r²SCAN single point with band energies (5 atoms, 567 k-points, bands at 716 k-points): 10 s on 16 vCPUs (Intel Xeon).", "Together these used 24 vCPU-minutes."]}}